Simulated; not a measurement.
{"formula": "CaZrRh2", "space_group": "P4/mmm", "property": "relaxed structure and formation energy", "method": {"name": "r²SCAN", "program": "dft", "known_error": "On alloys and other crystals with few anions or none in our tests, it missed measured formation enthalpies by 0.05 eV per atom and volumes by 1.5% on average. Its competing phases and elements may have used any of our builds. Put on one zero, their energies agreed within 0.13 meV per atom in nine of ten, but about one magnetic run in fifty ended in another state."}, "notes": ["A learned potential took the relaxation's first steps, and DFT finished it. No distortion of lower symmetry was looked for, except any that an order of spins or orbitals brings, so the crystal may be unstable against one.", "The hull is built from a list of measured and predicted phases of these elements, in the same method. Most of those were relaxed by a learned potential and then loosely by DFT, which in a few left the potential's cell as it was.", "In our tests the cohesive energies of 22 transition metals missed by 0.4 eV per atom on average, and a compound carries its elements' errors in proportion.", "The states at the Fermi level are averaged over about 0.1 eV.", "The formation energy is relative to fcc Ca, ω-Zr (lower in r²SCAN than its usual form) and fcc Rh."], "structure": {"cell": {"a": 3.283, "c": 6.999}, "sites": [["Ca", "1a", 0, 0, 0], ["Zr", "1b", 0, 0, 0.5], ["Rh", "2h", 0.5, 0.5, 0.2852]], "relaxed_in": "r²SCAN", "before_relaxation": {"source": "a calculated one from the Alexandria database", "space_group": "P4/mmm", "cell": {"a": 3.308, "c": 7.033}, "sites": [["Ca", "1a", 0, 0, 0], ["Zr", "1b", 0, 0, 0.5], ["Rh", "2h", 0.5, 0.5, 0.2835]]}}, "values": {"formation_energy_eV_per_atom": -0.724, "energy_above_hull_meV_per_atom": 0, "cohesive_energy_eV_per_atom": 5.39, "band_gap_eV": 0.0, "states_at_fermi_level_per_eV_per_atom": 0.38, "unenhanced_sommerfeld_coefficient_mJ_per_K2_per_mol_of_atoms": 0.89, "density_g_per_cm3": 7.42, "volume_Å3_per_atom": 18.86, "magnetic_order": "none", "dimensions_of_bonding": 3, "is_polar": false, "nearest_neighbours_Å": {"Zr–Rh": 2.77, "Ca–Rh": 3.06}, "neighbours": {"Ca": "8 Rh at 3.06 Å and 4 Ca at 3.28 Å", "Zr": "8 Rh at 2.77 Å and 4 Zr at 3.28 Å", "Rh": "4 Zr at 2.77 Å, 5 Rh (1 at 3.01 and 4 at 3.28 Å) and 4 Ca at 3.06 Å"}, "shortest_distances_of_other_pairs_Å": {"Ca–Zr": 3.5}, "lowest_mixture_of_other_formulas": [{"formula": "Zr3Rh5", "space_group": "Cmcm", "share_of_atoms": 0.545, "formation_energy_eV_per_atom": -0.865, "structure_is_from": "the Materials Project"}, {"formula": "Ca5Rh2", "space_group": "C2/c", "share_of_atoms": 0.318, "formation_energy_eV_per_atom": -0.333, "structure_is_from": "Alexandria"}, {"formula": "CaZr2Rh3", "space_group": "P4/mmm", "share_of_atoms": 0.136, "formation_energy_eV_per_atom": -0.771, "structure_is_from": "Alexandria"}], "energy_above_that_mixture_meV_per_atom": -41}, "notes_on_the_results": {"notes": ["Learned potentials relaxed some other structures of this formula and put them higher, and DFT didn't calculate them. The nearest is in space group Fm-3m, and is estimated to lie about 120 meV per atom higher.", "The relaxed crystal is itself among the listed phases, one from Alexandria.", "No lower state came from starting with parallel spins. The first, coarse run had moments, which died in the relaxation."]}, "run_times": {"relaxation_and_ground_state": ["The learned potential PET-MAD, first guess at the structure, which DFT may not use (4 atoms): 13 s on 4 vCPUs (AMD EPYC).", "r²SCAN single point (4 atoms, 128 k-points, spin-polarised): 9 s on 4 vCPUs (AMD EPYC).", "r²SCAN relaxation (4 atoms, 486 k-points, spin-polarised, 8 steps): 28 s on 4 vCPUs (Intel Xeon).", "r²SCAN relaxation (4 atoms, 486 k-points, spin-polarised, 7 steps): 20 s on 4 vCPUs (AMD EPYC).", "r²SCAN relaxation (4 atoms, 2,800 k-points, 6 steps): 14 s on 16 vCPUs (AMD EPYC).", "r²SCAN single point, 3 runs (4 atoms, 432 k-points, light settings): from 5 s to 8 s (spin-polarised) on 4 vCPUs (AMD EPYC), summing to 20 s.", "r²SCAN single point with band energies (4 atoms, 576 k-points, bands at 270 k-points): 10 s on 4 vCPUs (AMD EPYC).", "Together these used 10 vCPU-minutes."]}}